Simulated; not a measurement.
{"formula": "Sc2TiPtN", "space_group": "P4/mmm", "property": "magnetic ground state among collinear orders", "method": {"name": "r²SCAN", "program": "dft", "known_error": "On metals with no moment on V to Ni or in an f shell in our tests, it told rightly whether a magnet has a net moment or is an antiferromagnet in 4 of 7, gave moments to 7 of 18 that have no magnetic order, and made weak magnets' moments several times too large. Its competing phases and elements may have used any of our builds. Put on one zero, their energies agreed within 0.13 meV per atom in nine of ten, but about one magnetic run in fifty ended in another state."}, "notes": ["The moments are spins alone, and a site's is that within a sphere whose radius is about 0.4 of its atom's shortest bond.", "The values with spin–orbit coupling rest on a further run, with no atom moved and the spins started along c. All the others leave it out."], "caution": "Some of these results are doubtful; see the notes after them.", "structure": {"cell": {"a": 4.389, "c": 4.012}, "sites": [["Sc", "2e", 0, 0.5, 0.5], ["Ti", "1a", 0, 0, 0], ["Pt", "1c", 0.5, 0.5, 0], ["N", "1b", 0, 0, 0.5]], "relaxed_in": "r²SCAN", "starting_structure": "a calculated one from the Alexandria database"}, "values": {"magnetic_order": "antiferromagnetic", "kind_of_order_is_decided_in_this_method": true, "net_moment_μB_per_formula_unit": 0.0, "site_moments_μB": {"Sc": [0.04, -0.04, 0.0], "Ti": [0.38, -0.38], "N": [0.04, -0.04]}, "with_spin_orbit": {"sizes_of_spin_moments_μB": {"Ti": 0.27}}, "without_it_on_the_same_k_points": {"sizes_of_spin_moments_μB": {"Ti": 0.37}}, "list_of_orders": [{"order": "the ground state's order (spins opposed in half of the Ti–Ti pairs at 4.40 Å)", "energy_meV_per_magnetic_atom": -15.6}, {"order": "spins opposed in all of the Ti–Ti pairs at 4.40 Å", "energy_meV_per_magnetic_atom": -9.6}, {"order": "parallel spins (0.1 μB on Ti)", "energy_meV_per_magnetic_atom": -3.8}, {"order": "no moments", "energy_meV_per_magnetic_atom": 0}]}, "ground_state": {"method": "r²SCAN", "program": "dft", "energy_above_hull_meV_per_atom": 105}, "notes_on_the_results": {"notes": ["By their coarse meshes of k-points, the list's energies can be several meV off.", "Spins are parallel out to 4.01 Å, and opposed in half of the Ti–Ti pairs at 4.39 Å and in half at 5.95 Å. The spins form alternating (100) layers, 4.4 Å apart. The pairs that N bridges at over 140° are Ti–N–Ti at 4.01 Å (180°), all parallel. Only some starts reach its moments, and DFT often gives such a metal moments that the real one lacks, so this one's may not be real.", "This is the lowest state found from nine collinear starts. The list's distances and energies, per Ti, are from rougher runs with fewer k-points, on the structure relaxed from parallel spins. With the two compared states relaxed and with the full k-points, this state lies 11.6 meV per Ti below the state without moments."]}}